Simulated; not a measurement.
{"formula": "Sr2TaMoO6", "space_group": "I4/m", "property": "electronic permittivity and Born charges", "method": {"name": "HSE06 perturbation theory, with the ions held, on the structure from r²SCAN+U (U = 2.7 eV on Mo), in its magnetic order", "program": "dft", "known_error": "In our tests of HSE06 on 15 magnetic insulators, beside four in which it gave no value or didn't finish, the electronic permittivity was typically 6% from the measured one, and no crystal's mean error was much over 10%, except in two compounds of Eu, whose values were 20 and 51% too high, but no tested crystal had a moment on a 4d or 5d metal."}, "notes": ["The indices and the reflectance, at normal incidence, hold well below the gap and above the vibrations, and the polarisability is by Clausius and Mossotti's relation. A single permittivity is a mean over directions, and the single index and the reflectance follow from the mean electronic permittivity. The principal indices are listed lowest first, and the birefringence is their spread.", "Tensors have x along a and y in the plane of a and b, and a Born tensor is that of the atom at its site's listed position, with a row for each direction of the field. An element's sites are numbered in the structure's order.", "The values leave out spin–orbit coupling.", "The remaining notes are on the crystal's structure and ground state.", "The gap in r²SCAN+U may be too narrow, but a U on Mo or W can also open a gap in a crystal that is really a metal.", "r²SCAN+U can choose the wrong magnetic order, or give one to a crystal that really has none."], "caution": "Some of these results are doubtful; see the notes after them.", "structure": {"cell": {"a": 5.674, "c": 8.161}, "sites": [["Sr", "4d", 0, 0.5, 0.25], ["Ta", "2a", 0, 0, 0], ["Mo", "2b", 0, 0, 0.5], ["O", "4e", 0, 0, 0.2428], ["O", "8h", 0.194, 0.2902, 0]], "relaxed_in": "r²SCAN+U (U = 2.7 eV on Mo)", "starting_structure": "a calculated one, made by putting other elements into a structure from the Materials Project or the Crystallography Open Database and relaxing it with the learned potential PET-OMat"}, "values": {"electronic_permittivity": 5.06, "refractive_index": 2.25, "principal_refractive_indices": [2.22, 2.22, 2.308], "birefringence": 0.088, "reflectance_below_the_gap": 0.148, "electronic_polarisability_Å3_per_formula_unit": 18.0, "electronic_permittivity_tensor": [[4.93, 0, 0], [0, 4.93, 0], [0, 0, 5.33]], "born_charges_e": [{"site": "Sr", "mean": 2.6, "tensor": [[2.53, 0.01, 0], [-0.01, 2.53, 0], [0, 0, 2.74]]}, {"site": "Ta", "mean": 7.58, "tensor": [[7.51, 0.69, 0], [-0.69, 7.51, 0], [0, 0, 7.71]]}, {"site": "Mo", "mean": 3.35, "tensor": [[3.42, -0.03, 0], [0.03, 3.42, 0], [0, 0, 3.22]]}, {"site": "O1", "mean": -2.67, "tensor": [[-1.6, -0.03, 0], [0.03, -1.6, 0], [0, 0, -4.81]]}, {"site": "O2", "mean": -2.7, "tensor": [[-2.94, -1.68, 0], [-1.37, -3.45, 0], [0, 0, -1.7]]}]}, "ground_state": {"method": "r²SCAN+U", "program": "dft", "energy_above_hull_meV_per_atom": 0, "magnetic_order": "antiferromagnetic"}, "notes_on_the_results": {"notes": ["The structure's stability wasn't tested in HSE06. In r²SCAN+U a vibration at Γ is imaginary, at 53i cm⁻¹.", "The remaining notes are on the crystal's structure and ground state.", "The lowest calculated mixture of competing phases rests on the fitted energy of Mo, with which that metal's compounds are usually off by 0.1 eV for each of its atoms, and seldom by over 0.3. Alloys and other metal-rich compounds of Mo are left out in r²SCAN+U, and one of them might lower the mixture."]}, "run_times": {"this_property": ["HSE06 single point (20 atoms, 3×3×3 k-mesh, spin-polarised): 20 s on 16 vCPUs (AMD EPYC).", "HSE06 DFPT permittivity and Born charges with their ground state (20 atoms, 3×3×3 k-mesh, further k-points of its own for the field's response, spin-polarised): 2.7 min on 32 vCPUs (AMD EPYC).", "Together these used 91 vCPU-minutes."]}}